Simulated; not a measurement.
{"material": "amorphous SiO₂/largely crystalline HfO₂ with an oxide layer of 50% Ba and 50% La, at 3.6×10¹⁴ cations/cm²", "family": "thinner and thicker dipole layers between amorphous silica and largely crystalline hafnia", "design": {"dopant": "La", "codopant": "Ba", "share": 50, "cations": 4}, "added_cations_1e14_per_cm2": {"Ba": 1.81, "La": 1.81}, "method": "Learned potentials made this structure. NEP89 quenched the two films, and PET-MAD relaxed them, and then, with every mass set to 25 u, melted the middle of the stack at 5000 K, held it at 3200 K for 4.5 ps, cooled it to 1400 K in 9 ps and then to 100 K, and relaxed it. r²SCAN at 500 eV (PAW, Γ point, dipole correction) then relaxed it for up to 12 steps, towards 0.12 eV/Å. Atoms tagged 0 stayed where the potentials put them, and those tagged 2 moved as one body. The undoped stacks' and crystalline oxides' values were calculated beforehand in the DFT code, with the same PAW files. A threshold shift is the vacuum step of a blank, which is the same stack with a layer of HfO₂, less this stack's. The blank's layer has as many cations as this one. What HSE06 adds to the blank is taken from a blank with eight. No cell was tested for whether bonds still join the silica to the hafnia.", "check_against_measurements": "At this dose the method failed its check. With La, Al and Y, mean shifts from the blank were 0.165 V off, where predicting no shift gives 0.166, though the three came out in the measured order. From the stack with no layer, which wasn't the check's zero, they were 0.05 V off. The measured values were interpolated or scaled from other doses, and the other elements and quantities are unchecked at this one. No measured shift was compared for Ba. Measured with La alone, in other stacks: −55 mV for each 10¹⁴/cm² (Suarez-Segovia et al., IEEE Electron Device Letters), and −0.35 V from a cap of unknown dose (Sato et al., VLSI Symposium 2008).", "limits": "There is no silicon channel, gate metal or fixed charge, and the layer was put at the interface by hand. The potentials have no explicit long-range electrostatics. PET-MAD's energies favour large dipoles more than r²SCAN's do, so it probably exaggerates differences between layers. The slab's free faces can set its gap. The melt's height is fixed by an assumed volume for each oxide, which the added thickness mostly repeats.", "note": "This is one small glass. Its step scatters from glass to glass by 0.6 to 1.2 V, depending on the layer, so only the mean of many is a prediction. A state's shares are as the DFT code divides it among the atoms, and another division would give other shares.", "zero_of_the_shifts": "The blank only adds HfO₂ to HfO₂, which should shift nothing, yet its vacuum step lies 0.21 ± 0.05 V from that of the stack with no layer, for an unknown cause. So the zero of these shifts is unsure by about that much, and those from the blank were mostly more negative than the measured ones.", "threshold_shift_of_all_cells_V": {"mean": -0.642, "standard_error": 0.069, "cells": 128, "mean_from_the_stack_with_no_layer": -0.429}, "r2SCAN": {"vacuum_step_hafnia_less_silica_eV": -0.326, "slab_gap_eV": 4.183, "highest_filled_state_shares": {"Si": 0.0, "O": 0.95, "Hf": 0.05, "Ba": 0.0, "La": 0.0}, "lowest_empty_state_shares": {"Si": 0.08, "O": 0.57, "Hf": 0.07, "Ba": 0.07, "La": 0.21}, "threshold_shift_V": -1.538, "largest_force_left_eV_per_angstrom": 0.112, "dopants": {"Ba": {"effective_coordination_number": 4.36, "oxygen_bond_angstrom": 2.596, "share_of_its_oxygens_on_Si": 0.62, "share_of_its_oxygens_on_Hf": 0.62}, "La": {"effective_coordination_number": 4.22, "oxygen_bond_angstrom": 2.355, "share_of_its_oxygens_on_Si": 0.62, "share_of_its_oxygens_on_Hf": 0.38}}, "Si_O_Si_bridges": 44, "oxygens_on_one_Si": 8, "O_O_bonds": 0}, "structure_from_the_learned_potentials": {"cell_angstrom": [10.5, 10.5, 28.0], "elements": "Si O Si O O O O O O Si O O O O Si Si O Si O Si O O O O Si O Si Si O O Si O O Si Si Si O O O Si O Si O O O Si Si Si Si O O O O O O O O O O O Si Si O O Si O O Si O O O O Hf O O O O O O O O O O O Hf Hf Hf O Hf O O O O O Hf Hf O O Hf O Hf O O O Hf O O O O Hf Hf O O Hf O O O O Hf Hf O O Hf Hf O O Hf O O Hf O O O Hf Hf O O O Hf O Hf O Hf O O Ba La Ba La O O O O", "tags": "111010101100101011100001100001100000100110101101111001101110001000011100111121222112111212221112212122221211222122212111211211122111122112212222111111111", "positions_angstrom": [[4.699, 10.081, 12.718], [10.417, 0.876, 10.276], [2.384, 8.793, 11.483], [9.895, 1.526, 6.161], [4.746, 5.139, 15.255], [2.95, 8.216, 5.439], [3.66, 8.803, 12.501], [3.954, 6.67, 8.863], [7.42, 4.701, 15.269], [0.119, 0.456, 11.87], [7.539, 0.433, 5.392], [5.524, 9.154, 5.364], [1.536, 7.376, 11.687], [8.316, 4.594, 7.804], [6.734, 8.904, 10.8], [4.426, 3.384, 8.686], [3.225, 2.955, 12.519], [7.134, 4.932, 8.838], [1.861, 2.555, 10.385], [0.412, 2.685, 6.704], [1.203, 8.597, 7.35], [1.874, 0.763, 8.328], [1.94, 2.366, 6.287], [7.382, 6.575, 9.048], [8.088, 6.3, 10.519], [10.326, 4.081, 6.139], [7.068, 9.426, 5.834], [8.041, 10.284, 8.433], [0.317, 2.795, 8.332], [5.466, 8.453, 9.97], [1.684, 3.01, 11.944], [9.375, 7.399, 7.384], [2.1, 6.208, 6.933], [9.219, 7.242, 5.767], [4.06, 9.236, 6.093], [2.875, 1.327, 7.138], [0.654, 1.855, 12.601], [3.12, 4.274, 8.358], [8.546, 5.795, 5.442], [6.233, 5.845, 15.317], [6.227, 9.556, 12.212], [1.636, 7.568, 6.16], [7.604, 7.621, 11.372], [5.764, 4.244, 8.333], [5.805, 2.555, 12.746], [4.569, 2.34, 11.76], [8.265, 1.59, 6.269], [4.151, 8.256, 9.088], [0.562, 6.798, 10.485], [4.643, 2.97, 10.249], [7.623, 9.963, 9.962], [0.289, 7.352, 5.234], [3.415, 0.221, 6.094], [9.657, 6.114, 10.936], [2.906, 8.833, 9.95], [9.588, 9.929, 8.098], [7.809, 8.475, 18.833], [4.286, 0.709, 11.62], [9.395, 10.287, 12.631], [7.849, 1.303, 7.848], [10.303, 8.498, 8.147], [2.657, 5.803, 8.408], [1.449, 5.91, 9.487], [7.112, 9.356, 7.466], [8.732, 4.411, 6.26], [4.313, 8.902, 7.644], [8.168, 8.371, 5.232], [0.968, 1.703, 9.34], [1.432, 9.996, 11.867], [0.03, 8.118, 9.693], [4.19, 2.051, 7.784], [7.878, 3.098, 5.768], [4.191, 9.941, 17.506], [9.63, 0.725, 17.177], [5.981, 3.534, 17.112], [7.71, 5.939, 19.089], [0.742, 4.234, 22.767], [7.512, 4.734, 10.47], [4.244, 4.235, 22.767], [0.743, 9.484, 22.767], [9.495, 1.825, 20.758], [4.212, 0.665, 19.131], [0.789, 5.959, 19.042], [7.743, 9.483, 22.766], [2.49, 7.316, 18.601], [4.192, 4.676, 17.371], [6.054, 7.432, 18.633], [4.245, 9.483, 22.767], [0.773, 9.947, 17.524], [5.994, 9.801, 20.947], [5.992, 1.828, 20.758], [9.495, 9.8, 20.946], [7.676, 0.691, 18.991], [0.734, 8.48, 18.89], [0.766, 4.71, 17.219], [2.493, 8.333, 22.338], [4.24, 7.043, 22.705], [2.489, 8.756, 17.055], [9.494, 3.084, 22.34], [2.595, 3.499, 17.024], [4.244, 5.668, 21.237], [7.746, 4.234, 22.768], [7.746, 7.042, 22.708], [4.245, 1.794, 22.714], [9.514, 7.326, 18.611], [2.493, 4.552, 20.949], [4.244, 8.462, 18.904], [2.462, 0.721, 17.146], [9.495, 4.548, 20.945], [5.994, 3.083, 22.34], [9.495, 8.332, 22.338], [7.769, 3.204, 18.876], [0.744, 7.042, 22.711], [4.245, 0.421, 21.242], [2.488, 7.079, 20.753], [6.602, 7.128, 14.441], [0.745, 1.793, 22.713], [6.227, 6.175, 16.985], [7.85, 4.65, 17.422], [7.838, 9.989, 17.338], [2.496, 1.831, 20.759], [0.748, 3.208, 18.746], [9.526, 2.119, 18.607], [2.494, 3.085, 22.342], [0.776, 0.682, 19.134], [5.648, 0.942, 17.066], [2.492, 2.124, 18.61], [5.995, 4.551, 20.949], [5.995, 7.076, 20.755], [5.953, 2.143, 18.673], [5.998, 8.918, 17.134], [9.448, 3.435, 16.949], [9.481, 5.952, 17.178], [7.745, 0.418, 21.24], [0.743, 5.67, 21.237], [0.752, 4.834, 15.256], [9.516, 8.76, 16.942], [7.744, 1.792, 22.709], [0.745, 0.42, 21.24], [4.319, 5.944, 19.0], [7.746, 5.667, 21.238], [9.497, 7.076, 20.755], [5.994, 8.333, 22.337], [2.495, 9.804, 20.95], [4.881, 0.049, 14.217], [2.563, 5.821, 13.997], [6.011, 1.971, 15.0], [9.576, 3.729, 13.995], [7.916, 9.003, 13.983], [1.067, 4.414, 12.324], [4.228, 3.231, 18.914], [7.609, 0.17, 15.352], [2.539, 6.011, 17.068]]}, "structure_after_r2SCAN": {"cell_angstrom": [10.5, 10.5, 28.0], "elements": "Si O Si O O O O O O Si O O O O Si Si O Si O Si O O O O Si O Si Si O O Si O O Si Si Si O O O Si O Si O O O Si Si Si Si O O O O O O O O O O O Si Si O O Si O O Si O O O O Hf O O O O O O O O O O O Hf Hf Hf O Hf O O O O O Hf Hf O O Hf O Hf O O O Hf O O O O Hf Hf O O Hf O O O O Hf Hf O O Hf Hf O O Hf O O Hf O O O Hf Hf O O O Hf O Hf O Hf O O Ba La Ba La O O O O", "tags": "111010101100101011100001100001100000100110101101111001101110001000011100111121222112111212221112212122221211222122212111211211122111122112212222111111111", "positions_angstrom": [[4.712, 10.113, 12.779], [10.418, 0.898, 10.248], [2.42, 8.836, 11.471], [9.895, 1.526, 6.161], [4.852, 5.237, 14.932], [2.95, 8.216, 5.439], [3.681, 8.821, 12.511], [3.954, 6.67, 8.863], [7.526, 4.901, 14.949], [0.178, 0.494, 11.828], [7.539, 0.433, 5.392], [5.524, 9.154, 5.364], [1.527, 7.441, 11.672], [8.316, 4.594, 7.804], [6.724, 8.967, 10.849], [4.426, 3.384, 8.686], [3.246, 2.98, 12.478], [7.131, 4.944, 8.838], [1.919, 2.528, 10.338], [0.412, 2.685, 6.704], [1.203, 8.597, 7.35], [1.874, 0.763, 8.328], [1.94, 2.366, 6.287], [7.365, 6.589, 9.015], [8.075, 6.347, 10.498], [10.326, 4.081, 6.139], [7.068, 9.426, 5.834], [8.041, 10.284, 8.433], [0.317, 2.795, 8.332], [5.47, 8.483, 9.998], [1.722, 3.035, 11.873], [9.375, 7.399, 7.384], [2.1, 6.208, 6.933], [9.219, 7.242, 5.767], [4.06, 9.236, 6.093], [2.875, 1.327, 7.138], [0.684, 1.905, 12.548], [3.12, 4.274, 8.358], [8.546, 5.795, 5.442], [6.297, 5.995, 14.984], [6.242, 9.609, 12.269], [1.636, 7.568, 6.16], [7.622, 7.673, 11.336], [5.764, 4.244, 8.333], [5.856, 2.643, 12.587], [4.566, 2.34, 11.716], [8.265, 1.59, 6.269], [4.175, 8.256, 9.095], [0.561, 6.816, 10.487], [4.642, 2.964, 10.22], [7.598, 10.01, 9.962], [0.289, 7.352, 5.234], [3.415, 0.221, 6.094], [9.646, 6.142, 10.926], [2.92, 8.839, 9.934], [9.588, 9.929, 8.098], [7.896, 8.8, 18.49], [4.308, 0.716, 11.636], [9.484, 10.262, 12.55], [7.849, 1.303, 7.848], [10.303, 8.498, 8.147], [2.657, 5.803, 8.408], [1.45, 5.935, 9.482], [7.112, 9.356, 7.466], [8.732, 4.411, 6.26], [4.313, 8.902, 7.644], [8.168, 8.371, 5.232], [0.978, 1.705, 9.325], [1.522, 10.084, 11.825], [0.022, 8.129, 9.688], [4.19, 2.051, 7.784], [7.878, 3.098, 5.768], [4.308, 10.203, 17.073], [9.703, 1.006, 16.848], [6.096, 3.757, 16.79], [7.806, 6.264, 18.725], [0.86, 4.559, 22.41], [7.504, 4.776, 10.467], [4.361, 4.56, 22.41], [0.861, 9.809, 22.41], [9.613, 2.15, 20.401], [4.317, 0.963, 18.728], [0.893, 6.287, 18.675], [7.861, 9.808, 22.41], [2.591, 7.627, 18.23], [4.302, 4.939, 17.062], [6.143, 7.706, 18.266], [4.362, 9.808, 22.41], [0.869, 10.259, 17.128], [6.112, 10.125, 20.59], [6.11, 2.152, 20.401], [9.612, 10.125, 20.59], [7.826, 1.02, 18.704], [0.807, 8.796, 18.476], [0.88, 5.008, 16.921], [2.61, 8.658, 21.981], [4.358, 7.368, 22.348], [2.584, 9.033, 16.676], [9.612, 3.408, 21.983], [2.698, 3.775, 16.676], [4.362, 5.993, 20.88], [7.864, 4.559, 22.411], [7.864, 7.366, 22.351], [4.363, 2.118, 22.357], [9.592, 7.647, 18.239], [2.611, 4.877, 20.592], [4.347, 8.773, 18.502], [2.569, 1.004, 16.764], [9.612, 4.872, 20.588], [6.112, 3.408, 21.984], [9.612, 8.657, 21.982], [7.892, 3.52, 18.567], [0.862, 7.366, 22.354], [4.363, 0.746, 20.885], [2.606, 7.404, 20.397], [6.61, 7.264, 14.091], [0.862, 2.118, 22.356], [6.287, 6.377, 16.637], [7.959, 4.928, 17.11], [7.867, 10.322, 17.054], [2.613, 2.156, 20.402], [0.868, 3.508, 18.417], [9.646, 2.412, 18.278], [2.612, 3.41, 21.985], [0.899, 0.982, 18.756], [5.952, 1.116, 16.833], [2.61, 2.394, 18.25], [6.113, 4.876, 20.592], [6.112, 7.401, 20.398], [6.078, 2.434, 18.366], [6.116, 9.113, 16.726], [9.561, 3.718, 16.628], [9.562, 6.248, 16.828], [7.863, 0.743, 20.883], [0.861, 5.995, 20.881], [0.797, 5.143, 14.965], [9.537, 9.032, 16.494], [7.862, 2.116, 22.352], [0.863, 0.745, 20.884], [4.437, 6.258, 18.654], [7.864, 5.992, 20.881], [9.615, 7.401, 20.399], [6.112, 8.658, 21.98], [2.613, 10.129, 20.593], [4.776, 0.169, 14.264], [2.699, 5.916, 13.735], [6.167, 2.186, 14.77], [9.669, 3.82, 13.852], [8.198, 8.991, 14.017], [1.114, 4.465, 12.136], [4.335, 3.528, 18.579], [7.714, 0.39, 15.016], [2.671, 6.289, 16.722]]}, "run_times": ["melt and quench of 2 cells with the learned potential PET-MAD, 64 runs (153 atoms): 1,863 to 4,908 s each on 4 vCPUs (AMD EPYC, Intel Xeon).", "r²SCAN relaxation, 128 runs (153 atoms): 119 to 816 s each on 16 vCPUs (AMD EPYC, Intel Xeon).", "HSE06 single point, 4 runs (153 atoms): 329 to 444 s each on 16 vCPUs (AMD EPYC)."]}